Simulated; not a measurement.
{"formula": "Bi12CoO20", "space_group": "I23", "property": "band gap and magnetic moments under pressure", "method": {"name": "r²SCAN+U (U = 2.3 eV on Co), from cells of slightly less and more volume with the shape and atoms relaxed, at 0 K", "program": "dft", "known_error": "In our tests of r²SCAN on nine mostly stiff crystals without moments, the gap's dE/d ln V was on average 1.0 eV from the measured one and its dE/dP 7 meV per GPa, though a soft crystal's error per GPa can be many times that, and those tests say nothing of a magnet's slopes."}, "notes": ["The slopes leave out spin–orbit coupling, which can change them.", "The remaining notes are on the crystal's structure and ground state.", "In our tests on oxides, the gap in r²SCAN with a U missed measured ones by 0.5 eV on average, and was about as often too wide as too narrow.", "r²SCAN+U can choose the wrong magnetic order, or give one to a crystal that really has none."], "caution": "The crystal's structure or ground state is in some doubt; see the notes after the results.", "structure": {"cell": {"a": 10.189}, "sites": [["Bi", "24f", 0.0164, 0.1765, 0.6817], ["Co", "2a", 0, 0, 0], ["O", "8c", 0.1023, 0.1023, 0.1023], ["O", "8c", 0.3043, 0.3043, 0.3043], ["O", "24f", 0.012, 0.3671, 0.2519]], "relaxed_in": "r²SCAN+U (U = 2.3 eV on Co)", "starting_structure": "a calculated one from the Materials Project"}, "values": {"gap_slope_with_pressure_meV_per_GPa": -67.4, "gap_slope_with_log_volume_eV": 4.19, "least_direct_gap_slope_with_log_volume_eV": 4.19, "log_moment_slope_with_log_volume": 0.01, "hydrostatic_bulk_modulus_GPa": 62.2}, "ground_state": {"method": "r²SCAN+U", "program": "dft", "energy_above_hull_meV_per_atom": 14, "band_gap_eV": 1.48, "band_gap_with_spin_orbit_eV": 1.48, "magnetic_order": "ferromagnetic", "kind_of_order_is_decided_in_this_method": false}, "notes_on_the_results": {"notes": ["With 2% less and more volume (steps of 0.02 in ln V), and the shape and atoms relaxed, in the same magnetic order, the pressure changes by +1.31 and −1.18 GPa, which is a bulk modulus of 62.2 GPa.", "The r²SCAN+U gap changes by −86 meV when squeezed and by +82 meV when stretched, so dE/d ln V is 4.19 eV and dE/dP is −67.4 meV per GPa.", "The gap stays direct, so the least direct gap has nearly the same slope.", "The integral of the spin density's size, which is 0.16 μB per atom, changes by −0.03% when squeezed and by +0.02% when stretched, so d ln m/d ln V is 0.01. The net moment doesn't change.", "The remaining notes are on the crystal's structure and ground state.", "The magnetic order is undecided, since the lowest states are too close to rank with confidence. The spins lie 8.8 Å or more apart and hardly couple, so they would be paramagnetic at all but the lowest temperatures.", "The gap depends on the order: in r²SCAN+U and on the same k-points, another state, with opposed spins and no net moment, has a gap that is 0.12 eV wider."]}, "run_times": {"this_property": ["r²SCAN+U relaxation in a fixed cell, 3 runs (33 atoms, 5×5×5 k-mesh, spin-polarised): from 44 s (1 step) to 1.7 min (6 steps) on 16 vCPUs (AMD EPYC), summing to 3.9 min.", "r²SCAN+U single point with band energies, 3 runs (33 atoms, 5×5×5 k-mesh, spin-polarised): from 33 s (bands at 9 k-points) to 34 s (bands at 8 k-points) on 16 vCPUs (AMD EPYC), summing to 1.7 min.", "Together these used 89 vCPU-minutes."]}}